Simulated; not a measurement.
{"formula": "BaMnCm2S5", "space_group": "I4/mcm", "property": "relaxed structure and formation energy", "method": {"name": "r²SCAN", "program": "dft", "known_error": "On compounds of Pa to Cm in our tests, with or without rVV10, it missed over 50 measured formation enthalpies by 0.07 to 0.08 eV per atom and 147 volumes by 2.2% on average."}, "notes": ["DFT took every step of the relaxation. No distortion of lower symmetry was looked for, except any that an order of spins or orbitals brings, so the crystal may be unstable against one.", "The values with spin–orbit coupling rest on a further run, with no atom moved and the spins started along c. All the others leave it out. With Pa to Cm we haven't tested the coupling's effect on the formation energy against measurement, and it can differ much between functionals and between programs.", "The hull is built from a list of measured and predicted phases of these elements, in the same method. Most of those were relaxed by a learned potential and then loosely by DFT, which in a few left the potential's cell as it was.", "In our tests the cohesive energies of 22 transition metals missed by 0.4 eV per atom on average, and a compound carries its elements' errors in proportion.", "In our tests the cohesive energies of Th to Cm missed by up to 1 eV per atom.", "The density takes Cm's mass number as 247.", "A label such as S1 counts that element's sites, in the structure's order.", "Our list of phases has no other structure of this formula, so none was compared.", "Nearly all the compounds of Cm from which the hull is built are copies of like elements' compounds, so a missing competing phase is likelier than usual.", "Curium has no stable isotope, so this crystal is radioactive.", "r²SCAN can choose the wrong magnetic order, or give one to a crystal that really has none."], "caution": "Some of these results are doubtful; see the notes after them.", "structure": {"cell": {"a": 7.815, "c": 13.701}, "sites": [["Ba", "4a", 0, 0, 0.25], ["Mn", "4b", 0, 0.5, 0.25], ["Cm", "8h", 0.162, 0.662, 0], ["S", "4c", 0, 0, 0], ["S", "16l", 0.1519, 0.6519, 0.3678]], "relaxed_in": "r²SCAN", "before_relaxation": {"source": "a guess, made by putting other elements into another crystal's structure, with its cell estimated from like compounds, by learned potentials and a fit to DFT's volumes", "space_group": "I4/mcm", "cell": {"a": 7.835, "c": 13.611}, "sites": [["Ba", "4a", 0, 0, 0.25], ["Mn", "4b", 0, 0.5, 0.25], ["Cm", "8h", 0.1613, 0.6613, 0], ["S", "4c", 0, 0, 0], ["S", "16l", 0.1496, 0.6496, 0.3683]]}}, "values": {"formation_energy_eV_per_atom": -2.061, "energy_above_hull_meV_per_atom": 26, "cohesive_energy_eV_per_atom": 5.13, "band_gap_eV": 1.62, "gap_is_direct": false, "least_direct_gap_eV": 1.75, "density_g_per_cm3": 6.72, "volume_Å3_per_atom": 23.24, "magnetic_order": "antiferromagnetic", "kind_of_order_is_decided_in_this_method": true, "net_moment_μB_per_formula_unit": 0.0, "formation_energy_with_spin_orbit_eV_per_atom": -2.045, "band_gap_with_spin_orbit_eV": 1.57, "dimensions_of_bonding": 3, "is_polar": false, "nearest_neighbours_Å": {"Mn–S": 2.33, "Cm–S": 2.74, "Ba–S": 3.38}, "neighbours": {"Ba": "10 S (8 at 3.38 and 2 at 3.43 Å)", "Mn": "4 S at 2.33 Å [MnS₄ tetrahedron, angles 92 to 119°]", "Cm": "8 S (2 at 2.74, 2 at 2.93 and 4 at 3.05 Å)", "S1": "4 Cm at 2.93 Å and 2 Ba at 3.43 Å", "S2": "1 Mn at 2.33 Å, 3 Cm (1 at 2.74 and 2 at 3.05 Å) and 2 Ba at 3.38 Å"}, "shortest_distances_of_other_pairs_Å": {"Cm–Cm": 3.58, "Mn–Cm": 3.87, "Ba–Mn": 3.91}, "lowest_mixture_of_other_formulas": [{"formula": "BaCm2S4", "space_group": "Pnma", "share_of_atoms": 0.778, "formation_energy_eV_per_atom": -2.363, "structure_is_by_analogy": true}, {"formula": "MnS", "space_group": "F-43m", "share_of_atoms": 0.222, "formation_energy_eV_per_atom": -1.12, "structure_is_from": "the Materials Project"}], "energy_above_that_mixture_meV_per_atom": 26}, "notes_on_the_results": {"notes": ["Through its 10 S, Ba shares faces with 8 Cm, edges with 4 Ba and 4 Mn, and corners with 2 Ba and 8 Cm. Through its 4 S, Mn shares edges with 4 Ba and 4 Cm, and corners with 4 Cm. Through its 8 S, Cm shares faces with 4 Ba and 5 Cm, edges with 2 Mn, and corners with 4 Ba, 2 Mn and 2 Cm.", "The formation energy is relative to bcc Ba, antiferromagnetic δ-Mn (lower in r²SCAN than its usual form), antiferromagnetic distorted double hcp Cm and orthorhombic S₈.", "The MnS in the mixture lies 45 meV per atom below its usual form, which is in space group Fm-3m (COD 9008675).", "The relaxed crystal is itself among the listed phases, one built by analogy with a form of BaNd₂MnS₅.", "In rougher runs, whose k-points may differ, another magnetic order lies only 2.8 meV per Mn or Cm atom above the one that is given, and has a gap in r²SCAN that is about 0.3 eV narrower.", "The band gap is indirect, from Γ to the zone-boundary point k = (0, 0, 1). The least direct gap lies at Γ. Here k is in the reciprocal axes of the conventional cell.", "Without a U, the gap in r²SCAN of a compound with moments on an open d shell can be several times too narrow."]}, "run_times": {"relaxation_and_ground_state": ["r²SCAN single point, 15 runs (spin-polarised): from 37 s to 1.9 min (both of those: 18 atoms, 3×3×3 k-mesh, light settings) on 4 vCPUs (Intel Xeon), summing to 18 min.", "r²SCAN single point, 5 runs (spin-polarised): from 16 s (36 atoms, 16 k-points, light settings) to 2.1 min (18 atoms, 5×5×5 k-mesh) on 16 vCPUs, summing to 4.7 min.", "r²SCAN relaxation, 4 runs (18 atoms, 3×3×3 k-mesh, spin-polarised): from 55 s (5 steps) to 4.1 min (6 steps) on 16 vCPUs (Intel Xeon), summing to 8.6 min.", "r²SCAN single point with band energies, 2 runs (18 atoms, 5×5×5 k-mesh, spin-polarised): 2.5 min (bands at 57 k-points) and 2.9 min (bands at 34 k-points) on 16 vCPUs (Intel Xeon).", "r²SCAN single point with band energies (18 atoms, 16 k-points, bands at 10 k-points, spin-polarised): 92 s on 4 vCPUs (Intel Xeon).", "r²SCAN+SOC single point with band energies (18 atoms, 16 k-points, bands at 10 k-points): 4.4 min on 16 vCPUs (Intel Xeon).", "Together these used 7.4 vCPU-hours."]}}